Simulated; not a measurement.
{"material": "P2₁/m TaSe₃(10-1) on Fm-3m Cu(110)", "family": "joints between two conductors", "design": {"substrate": "Cu", "film": "TaSe3", "fit": 1}, "method": "One abrupt interface between two stoichiometric slabs in vacuum, at 0 K, with the film strained to the substrate. Indices are on the axes of each space group's standard setting. Each crystal was relaxed beforehand in r²SCAN+rVV10 in VASP. The learned potential PET-MAD ranked its faces and endings, and with D3 chose the arrangement, and but for magnetic metals and some other magnets set the film's thinning and inner displacements and each slab's far face, which DFT holds as they are. r²SCAN+rVV10 in our DFT code (PAW, 480 eV, dipole correction) relaxed up to 6 Å on each side of the interface, and the same atoms of each slab alone, for up to three pairs of endings. The values are those of the pair with the highest work of separation less the cost of its two cuts, which is the potential's less what the bare slabs gain in DFT.", "check_against_measurements": {"summary": "The works were compared with published values for 30 pairs. The 6 pairs of solid elements, whose values rest on estimated surface energies, were 0.27 J/m² off (root mean square), but the 24 of a metal on a carbide, nitride or boride, mostly measured as liquid drops and then raised by 28% (the median by which the solid metals' calculated surface energies exceed their liquids' measured surface tensions), were 1.3 J/m² too high on average, and their differences hardly beat predicting none (1.15 against 1.26 J/m²). The work functions of 41 faces, nearly all of elements, were 0.31 eV off, and 0.11 eV too low on average. Works between other compounds, and the distance, are unchecked. About a fifth of the library was added after this comparison: most of its magnets, ordered alloys and semimetals, every crystal of over 24 atoms, and those with Pr, Nd or a noble gas.", "properties": {"work of separation": {"bar": "missed, with an error in a change of 1.18 J/m², against a bar of 0.45 and 1.44 for predicting no change", "least_change_taken_as_resolved": "1.45 J/m²"}, "contact potential": {"bar": "missed, with an error in a change of 0.41 eV, against a bar of 0.30 and 0.82 for predicting no change", "least_change_taken_as_resolved": "0.45 eV"}}}, "warnings": ["Nothing tests how far the two crystals would react in time, or whether this interface could be grown. Other faces, endings or oxygen contents can give very different values."], "substrate": {"formula": "Cu", "space_group": "Fm-3m", "lattice_lengths_A": [3.569, 3.569, 3.569], "face": "(110)", "cells_in_the_ending": 1, "outer_planes_before_relaxing": "Cu, Cu at 1.3 Å, Cu at 2.5 Å", "bare_work_function_eV": 4.54}, "film": {"formula": "TaSe3", "space_group": "P2_1/m", "lattice_lengths_A": [9.876, 3.516, 10.539], "face": "(10-1)", "cells_in_the_ending": 1, "outer_planes_before_relaxing": "Se, Se at 0.4 Å, Se at 1.1 Å, Ta at 1.7 Å", "on_the_relaxed_bare_face": "each element's outermost atom lies at a depth of 0.0 Å for Se and 1.7 Å for Ta", "note": "The lattice lengths are the unstrained crystal's, and the bare levels the strained film's.", "bare_work_function_eV": 5.24}, "fit": "1 cell of TaSe₃(10-1) on 5 of Cu(110), with [010] along [001], in 45.0 Å² and 82 atoms; the film is strained by +3.4% and +1.5% in the plane and −1.6% along its normal", "values": {"work_of_separation_J_per_m2": 1.07, "shortest_distance_across_A": 2.28, "contact_potential_eV": 0.71}, "standard_errors": {}, "definitions": {"work_of_separation_J_per_m2": "The energy to part the interface into two relaxed slabs, with the film still strained.", "shortest_distance_across_A": "The shortest distance between an atom of the substrate and one of the film.", "contact_potential_eV": "The film's work function less the substrate's, on the bare faces that join."}, "search": ["the learned potential PET-MAD, with D3's dispersion, relaxed 32 placings, and has a work of separation of 1.26 J/m² for this one", "TaSe₃ ends, before relaxing and in one cell of its face, in Se, Se at 0.4 Å, Se at 1.1 Å, Ta at 1.7 Å"], "other_endings": [], "bonding": "shortest distance across 2.28 Å (Se–Cu, the film's atom first); contacts within 1.17 times their covalent radii and 0.7 Å of both atoms' shortest: Se–Cu 11.1 per nm² at 2.28–2.54 Å", "structure": {"cell_A": [[0.0, 3.569, 0.0], [-12.62, 0.0, 0.0], [0.0, 0.0, 40.96]], "symbols": "Cu Cu Cu Cu Cu Cu Cu Cu Cu Cu Cu Cu Cu Cu Cu Cu Cu Cu Cu Cu Cu Cu Cu Cu Cu Cu Cu Cu Cu Cu Cu Cu Cu Cu Cu Cu Cu Cu Cu Cu Cu Cu Cu Cu Cu Cu Cu Cu Cu Cu Se Se Se Ta Se Se Ta Se Se Ta Se Se Ta Se Se Se Se Se Se Ta Se Se Ta Se Se Ta Se Se Ta Se Se Se", "substrate_atoms": 50, "positions_from_the_learned_potential_A": [[-8.83, 1.78, 6.73], [-10.09, 3.57, 7.86], [-8.83, 1.78, 9.16], [-10.09, 3.57, 10.4], [-8.83, 1.78, 11.63], [-10.09, 3.57, 12.91], [-8.84, 1.78, 14.16], [-10.08, 3.57, 15.46], [-8.85, 1.78, 16.73], [-10.1, 3.57, 17.97], [-6.31, 1.78, 6.73], [-7.57, 3.57, 7.86], [-6.31, 1.78, 9.16], [-7.57, 3.57, 10.4], [-6.31, 1.78, 11.63], [-7.58, 0.0, 12.9], [-6.33, 1.79, 14.11], [-7.59, 3.57, 15.42], [-6.37, 1.78, 16.62], [-7.6, 3.57, 17.92], [-3.78, 1.78, 6.73], [-5.04, 3.57, 7.86], [-3.78, 1.78, 9.16], [-5.05, 3.57, 10.4], [-3.79, 1.78, 11.63], [-5.06, 3.57, 12.87], [-3.78, 1.78, 14.09], [-5.07, 0.0, 15.32], [-3.78, 1.78, 16.56], [-5.14, 3.57, 17.69], [-1.26, 1.78, 6.73], [-2.52, 3.57, 7.86], [-1.26, 1.78, 9.16], [-2.52, 3.57, 10.4], [-1.26, 1.78, 11.63], [-2.52, 3.57, 12.88], [-1.25, 1.78, 14.09], [-2.52, 3.57, 15.36], [-1.23, 1.78, 16.56], [-2.44, 0.0, 17.83], [-11.35, 1.78, 6.73], [-12.62, 3.57, 7.86], [-11.35, 1.78, 9.16], [-12.62, 3.57, 10.4], [-11.36, 1.78, 11.63], [-12.61, 0.0, 12.88], [-11.34, 1.79, 14.12], [-12.59, 0.0, 15.35], [-11.33, 1.78, 16.64], [-12.59, 3.57, 17.76], [-5.45, 1.77, 34.23], [-7.88, 1.76, 33.8], [-10.67, 1.75, 33.04], [-6.35, 3.55, 32.51], [-3.59, 3.55, 32.14], [-0.79, 1.76, 32.04], [-11.56, 3.54, 31.35], [-8.61, 3.54, 30.98], [-5.89, 1.77, 30.62], [-2.96, 1.77, 30.24], [-1.11, 3.55, 29.52], [-10.9, 1.75, 29.47], [-8.16, 1.75, 29.08], [-3.87, 3.56, 28.55], [-6.64, 3.57, 27.81], [-9.06, 3.5, 27.38], [-12.34, 1.82, 26.19], [-2.15, 1.75, 25.76], [-4.9, 1.75, 25.02], [-0.62, 0.0, 24.49], [-10.51, 3.57, 23.98], [-7.77, 1.77, 24.08], [-5.9, 3.55, 23.44], [-2.92, 3.55, 22.97], [-0.21, 1.78, 22.56], [-9.78, 1.78, 22.13], [-7.91, 3.56, 21.45], [-5.31, 1.76, 21.6], [-2.58, 1.77, 21.04], [-10.57, 3.56, 20.35], [-0.97, 3.56, 19.92], [-3.95, 3.55, 19.64]], "relaxed_positions_A": [[-8.83, 1.78, 6.73], [-10.09, 3.57, 7.86], [-8.83, 1.78, 9.16], [-10.09, 3.57, 10.4], [-8.83, 1.78, 11.63], [-10.09, 3.57, 12.93], [-8.83, 1.78, 14.19], [-10.08, 3.57, 15.49], [-8.84, 1.78, 16.77], [-10.1, 3.57, 18.03], [-6.31, 1.78, 6.73], [-7.57, 3.57, 7.86], [-6.31, 1.78, 9.16], [-7.57, 3.57, 10.4], [-6.31, 1.78, 11.63], [-7.58, -0.0, 12.92], [-6.32, 1.78, 14.13], [-7.59, 3.57, 15.44], [-6.36, 1.78, 16.66], [-7.59, 3.57, 17.94], [-3.78, 1.78, 6.73], [-5.04, 3.57, 7.86], [-3.78, 1.78, 9.16], [-5.05, 3.57, 10.4], [-3.79, 1.78, 11.63], [-5.05, 3.57, 12.88], [-3.78, 1.78, 14.11], [-5.06, -0.0, 15.34], [-3.78, 1.78, 16.6], [-5.12, 3.57, 17.73], [-1.26, 1.78, 6.73], [-2.52, 3.57, 7.86], [-1.26, 1.78, 9.16], [-2.52, 3.57, 10.4], [-1.26, 1.78, 11.63], [-2.52, 3.57, 12.89], [-1.25, 1.78, 14.11], [-2.52, 3.57, 15.38], [-1.23, 1.78, 16.59], [-2.44, -0.0, 17.85], [-11.35, 1.78, 6.73], [-12.62, 3.57, 7.86], [-11.35, 1.78, 9.16], [-12.62, 3.57, 10.4], [-11.36, 1.78, 11.63], [-12.61, -0.0, 12.89], [-11.34, 1.78, 14.15], [-12.59, -0.0, 15.37], [-11.32, 1.78, 16.7], [-12.59, 3.57, 17.79], [-5.45, 1.77, 34.31], [-7.87, 1.77, 33.87], [-10.66, 1.76, 33.12], [-6.35, 3.56, 32.58], [-3.59, 3.56, 32.21], [-0.79, 1.76, 32.12], [-11.56, 3.55, 31.42], [-8.61, 3.54, 31.05], [-5.88, 1.77, 30.7], [-2.95, 1.77, 30.32], [-1.11, 3.55, 29.59], [-10.9, 1.76, 29.55], [-8.15, 1.76, 29.16], [-3.87, 3.56, 28.62], [-6.64, 3.57, 27.88], [-9.06, 3.5, 27.45], [-12.34, 1.83, 26.27], [-2.14, 1.76, 25.84], [-4.9, 1.76, 25.1], [-0.62, 0.0, 24.57], [-10.52, 3.57, 24.08], [-7.75, 1.77, 24.15], [-5.89, 3.55, 23.49], [-2.92, 3.55, 23.03], [-0.21, 1.78, 22.63], [-9.82, 1.78, 22.23], [-7.98, 3.56, 21.53], [-5.32, 1.77, 21.63], [-2.6, 1.77, 21.11], [-10.62, 3.57, 20.42], [-0.99, 3.56, 19.94], [-3.92, 3.55, 19.67]], "largest_force_eV_per_A": 0.027}, "run_times": ["structure search with the learned potential PET-MAD and D3 (82 atoms): 115 s on 16 vCPUs (Intel Xeon).", "r²SCAN+rVV10 relaxation of a slab in our DFT code, 3 runs (32 to 82 atoms): 72 to 288 s each on 16 vCPUs (AMD EPYC).", "r²SCAN+rVV10 single point of a slab in our DFT code, 3 runs (32 to 82 atoms): 46 to 309 s each on 16 vCPUs (AMD EPYC)."]}